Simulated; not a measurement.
{"formula": "Mn3TeO8", "space_group": "P1", "property": "piezoelectric response", "method": {"name": "r²SCAN+U (U = 1.7 eV on Mn), from the Berry phases and stresses of strained cells, the Born charges and the vibrations at Γ, at 0 K, with those charges from Berry phases, and with the electronic permittivity in HSE06, in its magnetic order", "program": "dft", "known_error": "In our tests of r²SCAN on three crystals like wurtzite, d₃₃ was 2 to 20% from the measured one, and a soft crystal's coefficients, or those whose electrons' and atoms' parts largely cancel, can be much further off; none of those tests was on a magnet."}, "notes": ["Perturbation theory here doesn't take r²SCAN with spin, so the electronic permittivity, on which k² and g rest in part, is HSE06's. In our tests HSE06's electronic permittivity was 5% below the measured one in MnO, and 7 to 25% below PBEsol+U's in four oxides.", "The coefficients are the independent ones of one domain, in Voigt's notation, with x along a and y in the plane of a and b. e is for a held strain, and d for a free crystal. Both change sign in the inverted crystal.", "The values leave out spin–orbit coupling.", "The remaining notes are on the crystal's structure and ground state.", "In our tests on oxides, the gap in r²SCAN with a U missed measured ones by 0.5 eV on average, and was about as often too wide as too narrow.", "r²SCAN+U can choose the wrong magnetic order, or give one to a crystal that really has none."], "caution": "The crystal's structure or ground state is in some doubt; see the notes after the results.", "values": {"largest_longitudinal_e_C_per_m2": 0.46, "largest_longitudinal_d_pC_per_N": 4.5, "largest_shear_d_pC_per_N": 8.7, "size_of_hydrostatic_d_pC_per_N": 1.9, "largest_longitudinal_g_mV_m_per_N": 36.3, "largest_thickness_coupling_k2_percent": 0.6, "largest_shear_thickness_coupling_k2_percent": 2.5, "largest_clamped_film_e31f_C_per_m2": 0.8, "largest_harvesting_figure_GPa": 5.3, "e_C_per_m2": {"e11": 0.1, "e12": 0.1, "e13": 0.07, "e14": -0.04, "e15": 0.11, "e16": 0.1, "e21": 0.0, "e22": 0.07, "e23": 0.06, "e24": -0.22, "e25": -0.28, "e26": 0.04, "e31": 0.47, "e32": 0.36, "e33": -0.12, "e34": 0.14, "e35": 0.22, "e36": -0.18}, "d_pC_per_N": {"d11": 0.5, "d12": 0.2, "d13": 0.0, "d14": 0.0, "d15": 1.4, "d16": 1.0, "d21": -0.5, "d22": -0.1, "d23": 0.2, "d24": -4.3, "d25": -5.2, "d26": 0.8, "d31": 2.8, "d32": 0.9, "d33": -1.9, "d34": 3.5, "d35": 4.6, "d36": -1.5}}, "structure": {"cell": {"a": 4.546, "b": 4.909, "c": 5.581, "alpha": 87.87, "beta": 87.43, "gamma": 85.61}, "sites": [["Mn", "1a", 0, 0, 0], ["Mn", "1a", 0.0123, 0.4994, 0.3125], ["Mn", "1a", 0.5049, 0.0023, 0.4891], ["Te", "1a", 0.5041, 0.4965, 0.7926], ["O", "1a", 0.2425, 0.1698, 0.2754], ["O", "1a", 0.2407, 0.6621, 0.0307], ["O", "1a", 0.2746, 0.1816, 0.7598], ["O", "1a", 0.2827, 0.6925, 0.5407], ["O", "1a", 0.7275, 0.3089, 0.5314], ["O", "1a", 0.729, 0.807, 0.7448], ["O", "1a", 0.7615, 0.331, 0.0219], ["O", "1a", 0.7684, 0.8351, 0.2599]], "relaxed_in": "r²SCAN+U (U = 1.7 eV on Mn)", "starting_structure": "a calculated one from the Open Quantum Materials Database"}, "ground_state": {"method": "r²SCAN+U", "program": "dft", "energy_above_hull_meV_per_atom": 29, "magnetic_order": "antiferromagnetic", "kind_of_order_is_decided_in_this_method": false}, "notes_on_the_results": {"notes": ["Elastic constants, with the atoms free and no field: C₁₁ = 258, C₁₂ = 126, C₁₃ = 140, C₂₂ = 378, C₂₃ = 121, C₃₃ = 281, C₄₄ = 90.7, C₅₅ = 83.0 and C₆₆ = 105 GPa, among others.", "The longitudinal e is largest in size along (x, y, z) = (0.77, −0.19, 0.60), at +0.46 C/m². Of that, −0.15 comes from the electrons with the atoms held, and +0.61 from the atoms' shifts, to which the vibration at 505 cm⁻¹ (89% O, by kinetic energy) gives +0.47.", "A plate's most nearly longitudinal thickness vibration has a coupling k² of up to 0.6%, with the plate's normal along (x, y, z) = (0.81, 0.00, 0.58). Along it, the static permittivity with the cell held is 14.2, and the stiffness against stretching is 242 GPa. A shear thickness vibration's k² is up to 2.5%, with the normal along (x, y, z) = (0.37, −0.35, 0.86). Its motion is along (x, y, z) = (0.90, 0.39, −0.18), with an e of 0.45 C/m² in size and a stiffness at zero field of 59.1 GPa. The static permittivity along that normal is 14.9.", "In a film that its substrate holds in the plane, the transverse coefficient e₃₁,f, which is the charge on its faces for a stretch in the plane, is up to 0.80 C/m² in size, with the film's normal along (x, y, z) = (−0.11, −0.11, 0.99). With that normal, e₃₁,f is +0.80 C/m² for a stretch along (x, y, z) = (0.78, −0.63, 0.02), against +0.43 for one across that. Of the +0.80, +0.13 comes from the electrons with the atoms held, and +0.67 from the atoms' shifts, to which the vibration at 505 cm⁻¹ (89% O, by kinetic energy) gives +0.47. The harvesting figure e₃₁,f²/ε is up to 5.3 GPa, with the normal along (x, y, z) = (−0.13, −0.13, 0.98), where the film's relative permittivity is 13.6.", "In size, the largest longitudinal d is 4.5 pC/N, along (x, y, z) = (−0.31, −0.52, 0.79). The largest voltage coefficient g of a plate with electrodes on its faces, which is d over the free crystal's permittivity, both along its normal, is 36.3 mV m/N, along (x, y, z) = (−0.36, −0.50, 0.79). The largest shear coefficient of any cut is 8.7 pC/N in size, with the field along (x, y, z) = (0.31, −0.41, 0.86), and the shear in a plane that contains the field. The hydrostatic coefficient, which is the polarisation that an equal pressure on all sides gives, is 1.9 pC/N in size.", "For comparison, the crystal was relaxed again and calculated wholly in PBEsol, with a U of 3.9 eV on Mn. Its volume there is 0.5% larger. Its gap on the k-mesh is then 0.80 eV. That gives a largest longitudinal e of 0.48 C/m² and d of 4.1 pC/N. That relaxation, and any run in PBEsol with phonons or Berry phases, count in this record's times, but not in its values.", "The remaining notes are on the crystal's structure and ground state.", "The magnetic order is undecided, since the lowest states are too close to rank with confidence.", "The gap depends on the order: in r²SCAN+U and on the same k-points, another state, with a net moment of 11.0 μB per formula unit, has a gap that is 0.70 eV narrower."]}, "run_times": {"this_property": ["r²SCAN+U finite-difference Γ-point phonons with their ground state (24 atoms, 96 k-points, spin-polarised): 22 min on 16 vCPUs (AMD EPYC).", "r²SCAN+U single point with Berry-phase polarisation, 86 runs (24 atoms, spin-polarised): from 65 s to 3.3 min (both of those: 252 k-points) on 16 vCPUs, summing to 2.1 h.", "HSE06 single point (24 atoms, 36 k-points, spin-polarised): 9.4 min on 16 vCPUs (AMD EPYC).", "HSE06 DFPT permittivity and Born charges with their ground state (24 atoms, 36 k-points, further k-points of its own for the field's response, spin-polarised): 8.6 min on 32 vCPUs (AMD EPYC).", "PBEsol+U single point, 4 runs (24 atoms, spin-polarised): from 12 s (24 k-points, light settings) to 19 s (36 k-points) on 4 vCPUs (AMD EPYC), summing to 64 s.", "PBEsol+U single point, 2 runs (24 atoms, spin-polarised): 25 s (160 k-points) and 31 s (192 k-points) on 16 vCPUs (AMD EPYC).", "PBEsol+U search for the lowest filling of the orbitals, 2 runs (24 atoms, 12 k-points, spin-polarised, light settings): 17 to 18 s each on 4 vCPUs (AMD EPYC).", "PBEsol+U relaxation (24 atoms, 80 k-points, spin-polarised, 8 steps): 34 s on 16 vCPUs (AMD EPYC).", "PBEsol+U single point with band energies, 2 runs (24 atoms, 160 k-points, spin-polarised): 38 s (bands at 36 k-points) and 63 s (bands at 274 k-points) on 16 vCPUs (AMD EPYC).", "PBEsol+U DFPT Γ-point phonons, permittivity and Born charges with their ground state (24 atoms, 96 k-points, further k-points of its own for the field's response, spin-polarised): 4.8 min on 16 vCPUs (AMD EPYC).", "PBEsol+U single point with Berry-phase polarisation, 13 runs (24 atoms, 392 k-points, spin-polarised): 63 to 93 s each on 16 vCPUs (AMD EPYC), summing to 16 min.", "Together these used 53 vCPU-hours."]}}